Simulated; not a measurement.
{"formula": "MnFeZn4", "space_group": "P4/mmm", "property": "relaxed structure and formation energy", "method": {"name": "r²SCAN", "program": "dft", "known_error": "On magnetic metals in our tests, it missed measured formation enthalpies by 0.08 eV per atom and volumes by 2% on average. Its competing phases and elements may have used any of our builds. Put on one zero, their energies agreed within 0.13 meV per atom in nine of ten, but about one magnetic run in fifty ended in another state."}, "notes": ["A learned potential took the relaxation's first steps, and DFT finished it. No distortion of lower symmetry was looked for, except any that an order of spins or orbitals brings, so the crystal may be unstable against one.", "The hull is built from a list of measured and predicted phases of these elements, in the same method. Most of those were relaxed by a learned potential and then loosely by DFT, which in a few left the potential's cell as it was.", "In our tests the cohesive energies of 22 transition metals missed by 0.4 eV per atom on average, and a compound carries its elements' errors in proportion.", "The states at the Fermi level are averaged over about 0.1 eV.", "A label such as Zn1 counts that element's sites, in the structure's order.", "The formation energy is relative to antiferromagnetic δ-Mn (lower in r²SCAN than its usual form), ferromagnetic bcc Fe and hcp Zn.", "Our list of phases has no other structure of this formula, so none was compared.", "r²SCAN puts the magnetic metals Cr, Fe and Co too low in energy beside many of their compounds, so one that has been made can seem unstable, most of all where that element is among its competing phases. In our tests, the formation energies of CoSb, Co₂P, Zr₂Co, HfCo₂, FeGe, FeSi and Cr₃Si lay about 0.1 to 0.2 eV per atom above measured ones, but those of Pt's alloys with Cr or Fe (CrPt₃, FePt, FePt₃ and Fe₃Pt) lay about as far below.", "r²SCAN can give a metal moments that are too large, or that the real one lacks, and can choose the wrong order."], "structure": {"cell": {"a": 2.679, "c": 11.34}, "sites": [["Mn", "1a", 0, 0, 0], ["Fe", "1d", 0.5, 0.5, 0.5], ["Zn", "2g", 0, 0, 0.339], ["Zn", "2h", 0.5, 0.5, 0.1694]], "relaxed_in": "r²SCAN", "before_relaxation": {"source": "a calculated one from the Alexandria database", "space_group": "P4/mmm", "cell": {"a": 2.666, "c": 11.488}, "sites": [["Mn", "1a", 0, 0, 0], ["Fe", "1d", 0.5, 0.5, 0.5], ["Zn", "2g", 0, 0, 0.3402], ["Zn", "2h", 0.5, 0.5, 0.1616]]}}, "values": {"formation_energy_eV_per_atom": -0.032, "energy_above_hull_meV_per_atom": 43, "cohesive_energy_eV_per_atom": 2.33, "band_gap_eV": 0.0, "states_at_fermi_level_per_eV_per_atom": 0.52, "unenhanced_sommerfeld_coefficient_mJ_per_K2_per_mol_of_atoms": 1.22, "density_g_per_cm3": 7.6, "volume_Å3_per_atom": 13.57, "magnetic_order": "ferromagnetic", "kind_of_order_is_decided_in_this_method": true, "net_moment_μB_per_formula_unit": 6.41, "dimensions_of_bonding": 3, "is_polar": false, "nearest_neighbours_Å": {"Fe–Zn": 2.63, "Mn–Mn": 2.68, "Zn–Zn": 2.68}, "neighbours": {"Mn": "4 Mn at 2.68 Å and 8 Zn at 2.70 Å [cuboctahedron]", "Fe": "8 Zn at 2.63 Å and 4 Fe at 2.68 Å [cuboctahedron]", "Zn1": "4 Fe at 2.63 Å and 8 Zn (4 at 2.68 and 4 at 2.70 Å) [cuboctahedron]", "Zn2": "8 Zn (4 at 2.68 and 4 at 2.70 Å) and 4 Mn at 2.70 Å [cuboctahedron]"}, "lowest_mixture_of_other_formulas": [{"formula": "MnZn3", "space_group": "Pm-3m", "share_of_atoms": 0.667, "formation_energy_eV_per_atom": -0.101, "structure_is_from": "the Materials Project"}, {"formula": "Fe4Zn9", "space_group": "I-43m", "share_of_atoms": 0.241, "formation_energy_eV_per_atom": -0.031, "structure_is_from": "the Materials Project"}, {"formula": "Fe", "share_of_atoms": 0.093}], "energy_above_that_mixture_meV_per_atom": 43}, "run_times": {"relaxation_and_ground_state": ["The learned potential PET-OMat, first guess at the structure, which DFT may not use (6 atoms): 7 s on 4 vCPUs (Intel Xeon).", "r²SCAN single point, 12 runs (spin-polarised): from 8 s (6 atoms, 400 k-points, light settings) to 34 s (12 atoms, 200 k-points, light settings) on 4 vCPUs (Intel Xeon), summing to 3.6 min.", "r²SCAN single point, 5 runs (spin-polarised): from 10 s (24 atoms, 98 k-points, light settings) to 38 s (12 atoms, 648 k-points) on 16 vCPUs (Intel Xeon), summing to 2.0 min.", "r²SCAN relaxation, 5 runs (spin-polarised): from 13 s (6 atoms, 484 k-points, 6 steps) to 25 s (24 atoms, 128 k-points, 2 steps) on 16 vCPUs (Intel Xeon), summing to 1.7 min.", "r²SCAN relaxation (12 atoms, 242 k-points, spin-polarised, 10 steps): 10 min on 16 vCPUs (Intel Xeon).", "r²SCAN single point, 2 runs (12 atoms, 676 k-points, spin-polarised): 1.7 to 2.0 min each on 16 vCPUs (Intel Xeon).", "r²SCAN single point with band energies (6 atoms, 1,296 k-points, bands at 241 k-points, spin-polarised): 16 s on 16 vCPUs (Intel Xeon).", "Together these used 5.0 vCPU-hours."]}}